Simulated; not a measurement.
{"formula": "LiUF4", "space_group": "C2/c", "property": "magnetic ground state among collinear orders", "method": {"name": "r²SCAN+U (U = 1 eV on uranium)", "program": "dft", "known_error": "On oxides and halides of Ce and uranium we have tested it on only two measured magnets, which are too few to give its error."}, "notes": ["The moments are spins alone, and a site's is that within a sphere whose radius is about 0.4 of its atom's shortest bond.", "The values with spin–orbit coupling rest on a further run, with no atom moved and the spins started along c. All the others leave it out. A small change in an actinide's spin doesn't show that the coupling matters little.", "The moments on uranium are the spins alone, without the orbital moment, which opposes the spin and is usually as large or larger. The real moments on uranium, and their order, may be quite different, or they may vanish.", "In our tests on UO₂, CeO₂ and CeF₃, the gap in r²SCAN+U was about 1 to 3 eV too narrow (against the measured gaps in Chen and Kaltsoyannis, J. Phys. Chem. C 126, 11426, 2022; Lukens et al., Chemical Science, 2023; and Itoh et al., Journal of Luminescence, 2009).", "With spin–orbit coupling a gap in r²SCAN+U is usually too narrow, so it needn't be nearer the real one than the gap without."], "caution": "Some of these results are doubtful; see the notes after them.", "structure": {"cell": {"a": 7.44, "b": 11.658, "c": 5.238, "beta": 133.83}, "sites": [["Li", "4e", 0, 0.1177, 0.25], ["U", "4e", 0, 0.6274, 0.25], ["F", "8f", 0.1473, 0.2036, 0.127], ["F", "8f", 0.2287, 0.4563, 0.3226]], "relaxed_in": "r²SCAN+U (U = 1 eV on uranium)", "starting_structure": "a calculated one from the Alexandria database"}, "values": {"magnetic_order": "antiferromagnetic", "kind_of_order_is_decided_in_this_method": true, "net_moment_μB_per_formula_unit": 0.0, "site_moments_μB": {"U": [2.53, -2.53]}, "with_spin_orbit": {"sizes_of_spin_moments_μB": {"U": 2.43}}, "without_it_on_the_same_k_points": {"sizes_of_spin_moments_μB": {"U": 2.53}}, "list_of_orders": [{"order": "the ground state's order (spins opposed in none of the U–U pairs at 3.92 Å, all at 3.96 Å and all at 6.92 Å)", "energy_meV_per_magnetic_atom": -2.3}, {"order": "spins opposed in half of the U–U pairs at 3.92 Å, all at 3.96 Å and half at 6.92 Å", "energy_meV_per_magnetic_atom": -1.9}, {"order": "spins opposed in all of the U–U pairs at 3.92 Å, all at 3.96 Å and none at 6.92 Å", "energy_meV_per_magnetic_atom": -1.6}, {"order": "spins opposed in none of the U–U pairs at 3.92 Å, half at 3.96 Å and half at 6.92 Å", "energy_meV_per_magnetic_atom": -1.1}, {"order": "parallel spins", "energy_meV_per_magnetic_atom": 0}]}, "ground_state": {"method": "r²SCAN+U", "program": "dft", "energy_above_hull_meV_per_atom": 48}, "notes_on_the_results": {"notes": ["By their coarse meshes of k-points, the list's energies can be several meV off.", "Spins are parallel out to 3.92 Å, and opposed in all of the U–U pairs at 3.96 Å and in none at 5.24 Å. The spins form alternating (1 0 −1) layers, 2.6 Å apart.", "This is the lowest state found from 11 collinear starts. The list's distances and energies, per U, are from rougher runs with fewer k-points, on the structure relaxed from parallel spins. With the full k-points, and relaxed only where that promised a gain, this state lies 2.3 meV per U below parallel spins. Relaxing this order promised next to no gain, so its structure is the one to which the parallel start relaxed. The list leaves out further states, from −0.7 up.", "The electrons with a U may settle in several states, and this is the lowest that a search found in this cell."]}}